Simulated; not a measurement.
{"material": "amorphous SiO₂/largely crystalline HfO₂ with an oxide layer of V, at 3.6×10¹⁴ cations/cm²", "family": "thinner and thicker dipole layers between amorphous silica and largely crystalline hafnia", "design": {"dopant": "V", "codopant": null, "share": 50, "cations": 4}, "added_cations_1e14_per_cm2": {"V": 3.63}, "method": "Learned potentials made this structure. NEP89 quenched the two films, and PET-MAD relaxed them, and then, with every mass set to 25 u, melted the middle of the stack at 5000 K, held it at 3200 K for 4.5 ps, cooled it to 1400 K in 9 ps and then to 100 K, and relaxed it. r²SCAN at 500 eV (PAW, Γ point, dipole correction) then relaxed it for up to 12 steps, towards 0.12 eV/Å. Atoms tagged 0 stayed where the potentials put them, and those tagged 2 moved as one body. The undoped stacks' and crystalline oxides' values were calculated beforehand in the DFT code, with the same PAW files. A threshold shift is the vacuum step of a blank, which is the same stack with a layer of HfO₂, less this stack's. The blank's layer has as many cations as this one. What HSE06 adds to the blank is taken from a blank with eight. No cell was tested for whether bonds still join the silica to the hafnia.", "check_against_measurements": "At this dose the method failed its check. With La, Al and Y, mean shifts from the blank were 0.165 V off, where predicting no shift gives 0.166, though the three came out in the measured order. From the stack with no layer, which wasn't the check's zero, they were 0.05 V off. The measured values were interpolated or scaled from other doses, and the other elements and quantities are unchecked at this one. No measured shift was compared for V.", "limits": "There is no silicon channel, gate metal or fixed charge, and the layer was put at the interface by hand. The potentials have no explicit long-range electrostatics. PET-MAD's energies favour large dipoles more than r²SCAN's do, so it probably exaggerates differences between layers. The slab's free faces can set its gap. The melt's height is fixed by an assumed volume for each oxide, which the added thickness mostly repeats.", "note": "This is one small glass. Its step scatters from glass to glass by 0.6 to 1.2 V, depending on the layer, so only the mean of many is a prediction. A state's shares are as the DFT code divides it among the atoms, and another division would give other shares.", "zero_of_the_shifts": "The blank only adds HfO₂ to HfO₂, which should shift nothing, yet its vacuum step lies 0.21 ± 0.05 V from that of the stack with no layer, for an unknown cause. So the zero of these shifts is unsure by about that much, and those from the blank were mostly more negative than the measured ones. This layer's mean shift is negative from the blank and positive from the stack with no layer, so the calculation doesn't show which way it moves a threshold.", "threshold_shift_of_all_cells_V": {"mean": -0.183, "standard_error": 0.064, "cells": 127, "mean_from_the_stack_with_no_layer": 0.032}, "r2SCAN": {"vacuum_step_hafnia_less_silica_eV": -0.838, "slab_gap_eV": 2.295, "highest_filled_state_shares": {"O": 0.95, "Si": 0.0, "Hf": 0.05, "V": 0.0}, "lowest_empty_state_shares": {"O": 0.26, "Si": 0.01, "Hf": 0.02, "V": 0.71}, "threshold_shift_V": -0.553, "largest_force_left_eV_per_angstrom": 0.047, "dopants": {"V": {"effective_coordination_number": 3.63, "oxygen_bond_angstrom": 1.712, "share_of_its_oxygens_on_Si": 0.35, "share_of_its_oxygens_on_Hf": 0.65}}, "Si_O_Si_bridges": 45, "oxygens_on_one_Si": 6, "O_O_bonds": 0}, "structure_from_the_learned_potentials": {"cell_angstrom": [10.5, 10.5, 29.0], "elements": "O O O O O O O O O O Si O O Si O Si O Si Si Si O O Si O Si Si O O O O O O O O O Si Si Si Si O O O O Si Si Si Si O O O O O O Si O Si Si Si O Si Si O O O Si O O O O O O O O O Hf O O Hf O O O O Hf Hf O Hf Hf O O O O O O O Hf Hf Hf O O O Hf O O O O Hf O O O O O Hf Hf O O O O Hf O O O Hf Hf O O Hf Hf O O O Hf O Hf O O Hf Hf O Hf O Hf O O O O V O O O V O O V V O O O O", "tags": "11111101011001100110110011000111111010000000110010101101010001010100000021221212222211112112111112211221111222121222221121212211222221111121221111111111111111", "positions_angstrom": [[3.632, 6.754, 13.591], [6.096, 6.482, 12.68], [9.197, 9.903, 10.919], [1.112, 0.576, 10.522], [10.114, 5.779, 11.454], [0.987, 2.501, 16.522], [4.453, 9.65, 7.114], [9.35, 0.441, 13.204], [8.537, 1.467, 6.666], [8.035, 7.019, 10.784], [4.554, 5.931, 12.522], [7.376, 3.233, 5.352], [0.946, 4.693, 7.354], [3.408, 2.973, 12.852], [5.775, 0.278, 11.02], [6.876, 3.673, 9.276], [5.668, 2.308, 6.878], [5.924, 1.005, 12.465], [1.076, 2.217, 10.738], [7.638, 4.477, 6.394], [7.729, 4.532, 10.374], [6.983, 2.111, 9.683], [7.037, 1.801, 6.138], [3.736, 7.984, 9.173], [8.966, 2.001, 12.736], [10.337, 10.272, 9.872], [4.227, 7.091, 6.766], [0.634, 2.072, 6.946], [2.06, 8.692, 7.248], [10.131, 8.27, 12.773], [4.22, 4.382, 12.787], [4.166, 6.14, 10.953], [7.342, 1.82, 12.433], [10.086, 2.429, 11.536], [1.068, 6.305, 13.682], [10.15, 5.696, 7.378], [10.197, 6.632, 12.865], [1.544, 3.213, 7.684], [5.978, 0.838, 9.525], [6.539, 0.26, 5.761], [0.088, 8.867, 9.08], [5.784, 6.479, 8.743], [7.687, 3.846, 7.892], [4.573, 2.698, 8.003], [6.894, 7.602, 11.764], [4.867, 7.153, 9.909], [0.469, 8.68, 7.498], [9.09, 5.178, 6.253], [5.759, 8.174, 10.774], [5.279, 3.87, 8.918], [7.596, 8.8, 12.574], [10.352, 9.984, 6.722], [2.273, 2.724, 11.715], [9.079, 9.489, 12.469], [9.738, 0.863, 8.853], [2.4, 6.411, 14.579], [5.798, 6.813, 7.136], [8.879, 5.721, 10.354], [4.536, 1.378, 8.959], [9.944, 0.983, 7.252], [3.575, 8.362, 7.584], [6.424, 0.376, 16.315], [6.461, 5.6, 6.307], [2.594, 2.94, 14.266], [6.073, 9.755, 6.977], [4.604, 1.902, 12.714], [9.519, 5.755, 8.871], [6.605, 8.215, 6.825], [3.15, 3.108, 7.343], [6.627, 10.364, 8.393], [1.504, 2.949, 9.271], [10.481, 7.232, 6.981], [4.699, 1.308, 21.83], [1.622, 0.03, 17.676], [1.197, 8.029, 23.22], [1.194, 9.283, 21.637], [10.374, 0.197, 19.811], [6.446, 5.444, 22.119], [8.875, 0.487, 17.461], [1.199, 6.557, 21.832], [6.445, 4.069, 23.59], [8.193, 9.285, 21.637], [9.946, 5.446, 22.12], [4.699, 2.777, 23.221], [8.913, 6.109, 13.7], [1.19, 4.192, 19.443], [9.353, 9.391, 16.439], [1.714, 2.236, 19.303], [8.196, 6.56, 21.83], [10.209, 7.894, 19.919], [4.641, 10.346, 18.032], [1.2, 4.031, 21.64], [2.951, 7.953, 18.739], [6.338, 10.431, 19.945], [2.864, 6.2, 17.541], [1.166, 9.139, 19.481], [3.231, 1.238, 18.415], [2.948, 1.63, 23.647], [2.946, 4.07, 23.598], [3.555, 2.039, 16.503], [8.198, 4.152, 19.52], [9.942, 1.631, 23.647], [2.948, 6.881, 23.648], [6.373, 5.005, 20.032], [9.745, 4.913, 15.943], [6.601, 6.705, 17.169], [4.853, 5.604, 17.741], [6.446, 9.321, 23.595], [8.197, 1.313, 21.821], [4.697, 6.559, 21.828], [5.969, 7.793, 18.707], [9.944, 0.195, 22.12], [4.664, 4.29, 19.37], [6.445, 6.878, 23.646], [9.946, 6.881, 23.646], [4.703, 9.284, 21.635], [4.694, 4.032, 21.639], [2.946, 0.195, 22.12], [0.368, 8.42, 17.52], [3.123, 10.008, 15.476], [1.196, 1.308, 21.837], [4.712, 9.006, 19.515], [4.698, 8.029, 23.219], [9.946, 5.286, 20.028], [2.947, 9.322, 23.588], [8.197, 2.779, 23.216], [6.461, 0.972, 18.306], [4.844, 2.33, 18.966], [8.197, 4.037, 21.634], [6.451, 1.628, 23.644], [8.196, 8.029, 23.221], [9.945, 4.072, 23.591], [6.449, 0.192, 22.119], [2.78, 4.07, 17.843], [9.929, 3.207, 18.788], [9.77, 6.8, 18.417], [10.499, 1.429, 18.263], [2.665, 5.168, 15.609], [1.197, 2.78, 23.224], [2.946, 10.354, 19.999], [2.948, 5.442, 22.124], [9.942, 9.322, 23.592], [8.379, 7.842, 17.172], [2.971, 5.244, 19.978], [7.363, 2.649, 18.621], [6.402, 9.664, 15.152], [5.802, 10.393, 13.668], [5.859, 8.165, 15.794], [2.353, 7.504, 15.853], [8.611, 4.754, 14.829], [8.061, 5.64, 18.208], [7.158, 5.236, 15.604], [1.875, 9.345, 16.178], [2.43, 3.182, 16.035], [8.069, 9.383, 14.932], [0.978, 5.784, 18.072], [0.526, 9.71, 15.234], [8.956, 3.168, 13.887]]}, "structure_after_r2SCAN": {"cell_angstrom": [10.5, 10.5, 29.0], "elements": "O O O O O O O O O O Si O O Si O Si O Si Si Si O O Si O Si Si O O O O O O O O O Si Si Si Si O O O O Si Si Si Si O O O O O O Si O Si Si Si O Si Si O O O Si O O O O O O O O O Hf O O Hf O O O O Hf Hf O Hf Hf O O O O O O O Hf Hf Hf O O O Hf O O O O Hf O O O O O Hf Hf O O O O Hf O O O Hf Hf O O Hf Hf O O O Hf O Hf O O Hf Hf O Hf O Hf O O O O V O O O V O O V V O O O O", "tags": "11111101011001100110110011000111111010000000110010101101010001010100000021221212222211112112111112211221111222121222221121212211222221111121221111111111111111", "positions_angstrom": [[3.809, 6.603, 13.519], [6.235, 6.338, 12.566], [9.262, 9.881, 10.946], [1.197, 0.516, 10.436], [10.167, 5.685, 11.428], [1.303, 2.292, 16.438], [4.453, 9.65, 7.114], [9.549, 0.32, 13.211], [8.537, 1.467, 6.666], [8.107, 7.01, 10.704], [4.692, 5.795, 12.426], [7.376, 3.233, 5.352], [0.946, 4.693, 7.354], [3.59, 2.83, 12.766], [5.879, 0.204, 10.994], [6.876, 3.673, 9.276], [5.668, 2.308, 6.878], [6.11, 0.885, 12.45], [1.195, 2.143, 10.707], [7.638, 4.477, 6.394], [7.747, 4.506, 10.382], [6.973, 2.115, 9.685], [7.037, 1.801, 6.138], [3.736, 7.984, 9.173], [9.15, 1.859, 12.726], [10.359, 10.269, 9.861], [4.227, 7.091, 6.766], [0.634, 2.072, 6.946], [2.06, 8.692, 7.248], [10.254, 8.144, 12.715], [4.386, 4.241, 12.657], [4.211, 6.076, 10.904], [7.537, 1.68, 12.405], [10.237, 2.343, 11.533], [1.244, 6.187, 13.628], [10.15, 5.696, 7.378], [10.346, 6.516, 12.841], [1.544, 3.213, 7.684], [5.978, 0.838, 9.525], [6.539, 0.26, 5.761], [0.088, 8.867, 9.08], [5.784, 6.479, 8.743], [7.687, 3.846, 7.892], [4.573, 2.698, 8.003], [6.969, 7.537, 11.704], [4.872, 7.149, 9.903], [0.469, 8.68, 7.498], [9.09, 5.178, 6.253], [5.783, 8.133, 10.791], [5.279, 3.87, 8.918], [7.704, 8.689, 12.545], [10.352, 9.984, 6.722], [2.464, 2.581, 11.622], [9.198, 9.377, 12.48], [9.738, 0.863, 8.853], [2.599, 6.219, 14.509], [5.798, 6.813, 7.136], [8.914, 5.676, 10.351], [4.536, 1.378, 8.959], [9.944, 0.983, 7.252], [3.575, 8.362, 7.584], [6.85, 0.159, 16.203], [6.461, 5.6, 6.307], [2.778, 2.772, 14.167], [6.073, 9.755, 6.977], [4.804, 1.784, 12.713], [9.519, 5.755, 8.871], [6.605, 8.215, 6.825], [3.15, 3.108, 7.343], [6.627, 10.364, 8.393], [1.504, 2.949, 9.271], [10.481, 7.232, 6.981], [5.155, 1.029, 21.695], [2.037, -0.199, 17.541], [1.653, 7.75, 23.085], [1.65, 9.004, 21.501], [10.805, -0.073, 19.7], [6.902, 5.165, 21.984], [9.297, 0.216, 17.35], [1.655, 6.278, 21.697], [6.901, 3.791, 23.454], [8.649, 9.006, 21.502], [10.402, 5.167, 21.984], [5.154, 2.498, 23.086], [9.114, 5.975, 13.736], [1.625, 3.929, 19.32], [9.745, 9.143, 16.299], [2.167, 1.983, 19.148], [8.652, 6.281, 21.694], [10.653, 7.626, 19.807], [5.083, 10.088, 17.885], [1.656, 3.752, 21.505], [3.374, 7.718, 18.608], [6.775, 10.187, 19.806], [3.275, 5.966, 17.422], [1.599, 8.874, 19.36], [3.669, 0.974, 18.249], [3.404, 1.351, 23.512], [3.402, 3.792, 23.463], [3.868, 1.786, 16.329], [8.642, 3.913, 19.402], [10.398, 1.352, 23.512], [3.404, 6.602, 23.512], [6.806, 4.733, 19.903], [10.062, 4.735, 15.906], [7.01, 6.483, 17.089], [5.256, 5.369, 17.618], [6.902, 9.042, 23.46], [8.653, 1.034, 21.686], [5.153, 6.28, 21.693], [6.396, 7.522, 18.648], [10.4, -0.084, 21.985], [5.111, 4.041, 19.225], [6.901, 6.6, 23.511], [10.402, 6.602, 23.51], [5.158, 9.005, 21.5], [5.15, 3.753, 21.503], [3.402, -0.084, 21.984], [0.762, 8.214, 17.411], [3.519, 9.741, 15.344], [1.652, 1.029, 21.701], [5.143, 8.775, 19.391], [5.154, 7.75, 23.084], [10.39, 5.036, 19.891], [3.403, 9.043, 23.453], [8.652, 2.5, 23.081], [6.898, 0.746, 18.185], [5.28, 2.093, 18.757], [8.652, 3.758, 21.499], [6.907, 1.349, 23.509], [8.652, 7.75, 23.086], [10.401, 3.794, 23.456], [6.905, -0.087, 21.984], [3.185, 3.826, 17.679], [10.361, 2.92, 18.754], [10.196, 6.561, 18.29], [10.912, 1.167, 18.166], [2.92, 4.955, 15.491], [1.652, 2.502, 23.089], [3.389, 10.11, 19.857], [3.403, 5.164, 21.989], [10.397, 9.043, 23.457], [8.793, 7.582, 17.013], [3.42, 4.973, 19.836], [7.82, 2.406, 18.497], [6.754, 9.458, 15.044], [6.045, 10.267, 13.645], [6.242, 7.963, 15.719], [2.656, 7.287, 15.785], [8.9, 4.568, 14.816], [8.469, 5.423, 18.12], [7.441, 4.952, 15.599], [2.252, 9.129, 16.061], [2.743, 2.966, 15.946], [8.431, 9.178, 14.806], [1.408, 5.543, 17.964], [0.908, 9.47, 15.098], [9.178, 3.006, 13.888]]}, "run_times": ["melt and quench of 2 cells with the learned potential PET-MAD, 64 runs (158 atoms): 4,164 to 5,514 s each on 4 vCPUs (AMD EPYC).", "r²SCAN relaxation, 128 runs (158 atoms): 107 to 878 s each on 16 vCPUs (AMD EPYC, Intel Xeon).", "HSE06 single point, 4 runs (158 atoms): 490 to 1,251 s each on 16 vCPUs (AMD EPYC, Intel Xeon)."]}